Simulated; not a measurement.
{"formula": "Cr2NbV3(PO4)6", "space_group": "P1", "property": "magnetic ground state among collinear orders", "method": {"name": "r²SCAN+U (U = 1 eV on Cr and 1 eV on V)", "program": "dft", "known_error": "On oxides and halides with a U in our tests, it told rightly whether a magnet has a net moment or is an antiferromagnet in 158 of 184, missed measured ordered moments by 0.3 μB on average, and gave an order to 10 of 11 that really have none. Its competing phases and elements may have used any of our builds. Put on one zero, their energies agreed within 0.13 meV per atom in nine of ten, but about one magnetic run in fifty ended in another state."}, "notes": ["The moments are spins alone, and a site's is that within a sphere whose radius is about 0.4 of its atom's shortest bond.", "A label such as Cr2 counts that element's sites, in the structure's order.", "In our tests on oxides, the gap in r²SCAN with a U missed measured ones by 0.5 eV on average, and was about as often too wide as too narrow.", "With a U, an order of the d orbitals can distort a crystal far more than it really does."], "caution": "Some of these results are doubtful; see the notes after them.", "values": {"magnetic_order": "ferrimagnetic", "kind_of_order_is_decided_in_this_method": false, "net_moment_μB_per_formula_unit": 2.0, "magnetisation_T": 0.052, "site_moments_μB": {"Cr2": -3.25, "Cr1": 3.22, "V1": 1.52, "V2": -1.5, "V3": 1.51}, "list_of_orders": [{"order": "spins opposed in all of the Cr2–V3 pairs at 2.99 Å, all of the Cr1–V3 pairs at 4.92 Å, none of the Cr2–V2 pairs at 4.97 Å, half of the Cr1–V1 pairs at 4.97 Å and none of the V1–V3 pairs at 4.98 Å", "energy_meV_per_magnetic_atom": -16.5}, {"order": "spins opposed in all of the Cr2–V3 pairs at 2.99 Å, none of the Cr1–V3 pairs at 4.92 Å, all of the Cr2–V2 pairs at 4.97 Å, all of the Cr1–V1 pairs at 4.97 Å and all of the V1–V3 pairs at 4.98 Å", "energy_meV_per_magnetic_atom": -16.5}, {"order": "spins opposed in all of the Cr2–V3 pairs at 2.99 Å, none of the Cr1–V3 pairs at 4.92 Å, none of the Cr2–V2 pairs at 4.97 Å, all of the Cr1–V1 pairs at 4.97 Å and all of the V1–V3 pairs at 4.98 Å", "energy_meV_per_magnetic_atom": -16.5}, {"order": "the ground state's order (spins opposed in all of the Cr2–V3 pairs at 2.99 Å, none of the Cr1–V3 pairs at 4.92 Å, none of the Cr2–V2 pairs at 4.97 Å, none of the Cr1–V1 pairs at 4.97 Å and none of the V1–V3 pairs at 4.98 Å)", "energy_meV_per_magnetic_atom": -16.1}, {"order": "Cr opposed to V (spins opposed in all of the Cr2–V3 pairs at 2.99 Å, all of the Cr1–V3 pairs at 4.92 Å, all of the Cr2–V2 pairs at 4.97 Å, all of the Cr1–V1 pairs at 4.97 Å and none of the V1–V3 pairs at 4.98 Å)", "energy_meV_per_magnetic_atom": -15.5}, {"order": "parallel spins", "energy_meV_per_magnetic_atom": 0}]}, "structure": {"cell": {"a": 8.475, "b": 8.477, "c": 8.625, "alpha": 91.89, "beta": 117.88, "gamma": 119.31}, "sites": [["Cr", "1a", 0, 0, 0], ["Cr", "1a", 0.0117, 0.5063, 0.5114], ["Nb", "1a", 0.3009, 0.8607, 0.1553], ["V", "1a", 0.2927, 0.3594, 0.6501], ["V", "1a", 0.7274, 0.1488, 0.871], ["V", "1a", 0.7336, 0.6496, 0.3702], ["P", "1a", 0.2219, 0.964, 0.7596], ["P", "1a", 0.2283, 0.4483, 0.9746], ["P", "1a", 0.5038, 0.7491, 0.5513], ["P", "1a", 0.5309, 0.2648, 0.4825], ["P", "1a", 0.7964, 0.5485, 0.0442], ["P", "1a", 0.8139, 0.0488, 0.2625], ["O", "1a", 0.0413, 0.2532, 0.9497], ["O", "1a", 0.0522, 0.7669, 0.6012], ["O", "1a", 0.1822, 0.9443, 0.9233], ["O", "1a", 0.1927, 0.1178, 0.6994], ["O", "1a", 0.2002, 0.4452, 0.786], ["O", "1a", 0.205, 0.6138, 0.0215], ["O", "1a", 0.3159, 0.5901, 0.5594], ["O", "1a", 0.3664, 0.0971, 0.2892], ["O", "1a", 0.392, 0.3174, 0.501], ["O", "1a", 0.3924, 0.8116, 0.3872], ["O", "1a", 0.4397, 0.4929, 0.1327], ["O", "1a", 0.4456, 0.01, 0.8357], ["O", "1a", 0.5797, 0.9933, 0.189], ["O", "1a", 0.5905, 0.5138, 0.885], ["O", "1a", 0.6251, 0.688, 0.5131], ["O", "1a", 0.6388, 0.2021, 0.6346], ["O", "1a", 0.6697, 0.9145, 0.7368], ["O", "1a", 0.7068, 0.4227, 0.459], ["O", "1a", 0.8294, 0.571, 0.2362], ["O", "1a", 0.8347, 0.8951, 0.3305], ["O", "1a", 0.8394, 0.3999, 0.0146], ["O", "1a", 0.8449, 0.0601, 0.1002], ["O", "1a", 0.9701, 0.2442, 0.4197], ["O", "1a", 0.9872, 0.7545, 0.0717]], "relaxed_in": "r²SCAN+U (U = 1 eV on Cr and 1 eV on V)", "starting_structure": "a calculated one from the Materials Project"}, "ground_state": {"method": "r²SCAN+U", "program": "dft", "energy_above_hull_meV_per_atom": 43}, "notes_on_the_results": {"notes": ["By their coarse meshes of k-points, the list's energies can be several meV off.", "The crystal's relaxation began in space group R3 with 36 atoms in the primitive cell, and didn't keep that symmetry.", "The magnetic order is undecided, since the lowest states are too close to rank with confidence. One of them has opposed spins and no net moment, and the values are for another. Spins are opposed in all of the Cr1–V2 pairs at 2.95 Å and in all of the Cr2–V3 pairs at 2.95 Å.", "No state is clearly lower than this one, of those found from 44 collinear starts. The list's distances and energies, per Cr or V atom, are from rougher runs with fewer k-points, on the structure relaxed from parallel spins. With the two compared states relaxed and with the full k-points, this state lies 18.2 meV per Cr or V atom below parallel spins. The list leaves out further states, from −16.1 up.", "The electrons with a U may settle in several states, and this is the lowest that a search found in this cell. The orbitals with a U have less symmetry than the starting structure, and the atoms were free to follow. A run that starts from free atoms' orbitals, with high parallel spins, ends instead in a metal. That lies 34 meV per atom above the lowest state that a search of the orbitals finds, with both on a starting guess that a learned potential had relaxed and DFT hadn't."]}}